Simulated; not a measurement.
{"formula": "YAlGe", "space_group": "I4/mmm", "property": "electric field gradients and quadrupole couplings", "method": {"name": "r²SCAN", "program": "dft", "known_error": "In our tests on 74 crystals, 83 quadrupole couplings of various elements lay typically 10% from the measured ones, and within 25% four times in five, though small ones can be far off."}, "notes": ["The gradients are for atoms at rest. Vzz is the tensor's principal value of largest size. A coupling is the size of eQVzz/h, for the isotope's tabulated quadrupole moment Q (Stone, IAEA, INDC(NDS)-0833, 2021)."], "caution": "Some of these results are doubtful; see the notes after them.", "structure": {"cell": {"a": 4.114, "c": 14.374}, "sites": [["Y", "4e", 0, 0, 0.1614], ["Al", "4c", 0, 0.5, 0], ["Ge", "4e", 0, 0, 0.3669]], "relaxed_in": "r²SCAN", "starting_structure": "a calculated one from the Alexandria database"}, "values": {"sites": {"Y": {"Vzz_1e21_V_per_m2": 1.31, "asymmetry": 0.0}, "Al": {"Vzz_1e21_V_per_m2": 1.62, "asymmetry": 0.71, "Vzz_axis": "at right angles to c", "isotope": "27Al", "quadrupole_coupling_size_MHz": 5.76, "highest_NQR_line_MHz": 1.6}, "Ge": {"Vzz_1e21_V_per_m2": 2.21, "asymmetry": 0.0, "isotope": "73Ge", "quadrupole_coupling_size_MHz": 10.5, "highest_NQR_line_MHz": 1.75}}}, "ground_state": {"method": "r²SCAN", "program": "dft", "energy_above_hull_meV_per_atom": 29, "magnetic_order": "none"}, "notes_on_the_results": {"notes": ["By Löwdin's projections, Al's p orbital along the axis of Vzz holds 0.60 electrons, and the two across it 0.73 each on average. These counts move charge from anions to cations, so they compare only between sites with like neighbours, and to about 0.03 electron. In our tests an imbalance of under 0.2 electron followed the gradient poorly.", "At Y and Ge, a coarser mesh of k-points may change the gradient by up to a quarter, or by 0.04 × 10²¹ V/m² where it is small.", "The remaining notes are on the crystal's structure and ground state.", "The crystal lies 29 meV per atom above another structure of this formula, a measured one (COD 9007848) in space group Cmcm."]}, "run_times": {"this_property": ["r²SCAN single point with electric field gradients (6 atoms, 3,200 k-points): 8 s on 16 vCPUs (AMD EPYC).", "r²SCAN single point with electric field gradients (6 atoms, 1,728 k-points): 17 s on 4 vCPUs (Intel Xeon).", "r²SCAN single point (6 atoms, 800 k-points): 23 s on 4 vCPUs (Intel Xeon).", "Together these used 4.8 vCPU-minutes."]}}